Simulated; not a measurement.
{"series": "MoSi₂N₄ in rhombohedral (ABC) stacking", "what_changes": "the number of layers", "about": "These values are gathered from the members' own records, and the series may have further members that aren't given here. A pair of members is compared in the methods that have both. The methods disagree on it if two put it in opposite orders, each by more than any stated margin, and it's otherwise too close to tell if one is within that margin. Signs are counted likewise. A percentage is null where the mean size is within the margin. Agreement between methods doesn't show that they're right.", "quantities": [{"quantity": "the potential's step, in mV", "methods_and_checks": ["Plane-wave PAW DFT in VASP, for free-standing layers with static nuclei, each in its method's own structure. Any values in HSE06 or the RPA are instead single points on the r²SCAN+rVV10 structures. Each layer's type of structure is assumed, and it may never have been made in that form. A stacking's letters are its planes' sites from the bottom, with capitals for the anions and a space between layers. A step is the electrostatic potential in the vacuum above less that below. r²SCAN+rVV10's steps are 10% off measured ones in bilayers and 20% in thicker stacks, for BN and dichalcogenides. It puts MoS₂'s above those of WS₂, MoSe₂ and WSe₂, where the one study of all four puts it lowest. Binding energies and gaps weren't checked against measurements. "], "members": [{"member": "3 layers, as AbBcBbA BcCaCcB CaAbAaC", "r²SCAN+rVV10": 260.9, "LDA": 272.4, "HSE06-D3(BJ)": 252.7}, {"member": "4 layers, as AbBcBbA BcCaCcB CaAbAaC AbBcBbA", "r²SCAN+rVV10": 394.4, "LDA": 408.0, "HSE06-D3(BJ)": 382.1}], "agreement": {"margin": 2.0, "all methods": {"on_each_member's_sign": {"agree": 2, "disagree": 0}, "on_each_pair's_order": {"agree": 1, "disagree": 0}}, "LDA against r²SCAN+rVV10": {"on_each_member's_sign": {"agree": 2, "disagree": 0}, "on_each_pair's_order": {"agree": 1, "disagree": 0}, "mean_difference": 12.6, "mean_absolute_difference_as_percent_of_the_mean_size": 3.8, "mean_absolute_difference_in_changes_between_members_as_percent_of_their_mean_size": 1.6}, "HSE06-D3(BJ) against r²SCAN+rVV10": {"on_each_member's_sign": {"agree": 2, "disagree": 0}, "on_each_pair's_order": {"agree": 1, "disagree": 0}, "mean_difference": -10.2, "mean_absolute_difference_as_percent_of_the_mean_size": 3.1, "mean_absolute_difference_in_changes_between_members_as_percent_of_their_mean_size": 3.1}}}, {"quantity": "the binding energy per interface, in meV/Å²"}, {"quantity": "the gap, in eV", "methods_and_checks": ["Plane-wave PAW DFT in VASP, for free-standing layers with static nuclei, each in its method's own structure. Any values in HSE06 or the RPA are instead single points on the r²SCAN+rVV10 structures. Each layer's type of structure is assumed, and it may never have been made in that form. A stacking's letters are its planes' sites from the bottom, with capitals for the anions and a space between layers. A step is the electrostatic potential in the vacuum above less that below. r²SCAN+rVV10's steps are 10% off measured ones in bilayers and 20% in thicker stacks, for BN and dichalcogenides. It puts MoS₂'s above those of WS₂, MoSe₂ and WSe₂, where the one study of all four puts it lowest. Binding energies and gaps weren't checked against measurements. "], "members": [{"member": "3 layers, as AbBcBbA BcCaCcB CaAbAaC", "r²SCAN+rVV10": 1.635, "LDA": 1.458, "HSE06": 2.118}, {"member": "4 layers, as AbBcBbA BcCaCcB CaAbAaC AbBcBbA", "r²SCAN+rVV10": 1.501, "LDA": 1.322, "HSE06": 1.988}], "agreement": {"margin": 0.01, "all methods": {"on_each_member's_sign": {"agree": 2, "disagree": 0}, "on_each_pair's_order": {"agree": 1, "disagree": 0}}, "LDA against r²SCAN+rVV10": {"on_each_member's_sign": {"agree": 2, "disagree": 0}, "on_each_pair's_order": {"agree": 1, "disagree": 0}, "mean_difference": -0.178, "mean_absolute_difference_as_percent_of_the_mean_size": 11.4, "mean_absolute_difference_in_changes_between_members_as_percent_of_their_mean_size": 1.5}, "HSE06 against r²SCAN+rVV10": {"on_each_member's_sign": {"agree": 2, "disagree": 0}, "on_each_pair's_order": {"agree": 1, "disagree": 0}, "mean_difference": 0.485, "mean_absolute_difference_as_percent_of_the_mean_size": 30.9, "mean_absolute_difference_in_changes_between_members_as_percent_of_their_mean_size": 3.0}}}]}